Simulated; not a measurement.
{"formula": "CaP2O6", "space_group": "Cc", "property": "effective masses", "method": {"name": "r²SCAN without spin–orbit coupling or phonons, as the bare bands' conductivity masses, averaged over each edge's carriers at 300 K", "program": "The DFT code and BoltzTraP2 26.3.1", "known_error": "We have no test on bands as narrow as its holes', whose masses depend strongly on the functional, and whose real carriers often hop as small polarons, while in our tests the electrons' masses of 12 semiconductors were 8% off HSE06's."}, "notes": ["A carrier's mass is the harmonic mean over directions.", "The distance to the next band is the least at one k-point, among the states within 0.1 eV of the edge.", "A density-of-states mass gives the effective density of states at 300 K, and can lie under the conductivity mass where a band isn't parabolic.", "Coordinates of k are in the reciprocal axes of the conventional cell.", "The remaining notes are on the crystal's structure and ground state.", "The gap in r²SCAN is typically 20 to 30% too narrow, by our tests."], "structure": {"cell": {"a": 9.571, "b": 9.497, "c": 10.398, "beta": 93.37}, "sites": [["Ca", "4a", 0, 0.008, 0], ["Ca", "4a", 0.1739, 0.3197, 0.4835], ["P", "4a", 0.1836, 0.3122, 0.9131], ["P", "4a", 0.3776, 0.0138, 0.5965], ["P", "4a", 0.4126, 0.2676, 0.7495], ["P", "4a", 0.4378, 0.2337, 0.2435], ["O", "4a", 0.0275, 0.1778, 0.3404], ["O", "4a", 0.0656, 0.3578, 0.8064], ["O", "4a", 0.1259, 0.215, 0.0074], ["O", "4a", 0.2446, 0.0808, 0.5447], ["O", "4a", 0.26, 0.4433, 0.9535], ["O", "4a", 0.2839, 0.2179, 0.8285], ["O", "4a", 0.3368, 0.1081, 0.1954], ["O", "4a", 0.3612, 0.3631, 0.6422], ["O", "4a", 0.3682, 0.3155, 0.3442], ["O", "4a", 0.4607, 0.1214, 0.6945], ["O", "4a", 0.4809, 0.0404, 0.0087], ["O", "4a", 0.4937, 0.311, 0.1324]], "relaxed_in": "r²SCAN", "starting_structure": "a measured one from the Crystallography Open Database"}, "values": {"electron_mass_mₑ": 0.56, "electron_masses_by_direction_mₑ": {"at 14° from a": 0.57, "across that direction": 0.56}, "electron_density_of_states_mass_mₑ": 0.55, "effective_density_of_conduction_states_at_300_K_per_cm3": 1e+19, "conduction_bottom_at": "Γ", "distance_to_the_next_conduction_band_eV": 0.89, "hole_mass_mₑ": 18, "hole_masses_by_direction_mₑ": {"at 10° from [10−1]": 14, "along b": 21, "at 5° from [101]": 23}, "hole_density_of_states_mass_mₑ": 11, "effective_density_of_valence_states_at_300_K_per_cm3": 9.2e+20, "valence_top_at": "zone-boundary point k = (1, 0, 0)", "distance_to_the_next_valence_band_eV": 0.0}, "ground_state": {"method": "r²SCAN", "program": "dft", "energy_above_hull_meV_per_atom": 0, "magnetic_order": "none"}, "run_times": {"this_property": ["r²SCAN single point with band energies, 5 runs (36 atoms, 24 k-points): from 26 s (bands at 34 k-points) to 2.5 min (bands at 320 k-points) on 16 vCPUs (AMD EPYC), summing to 8.3 min.", "BoltzTraP2, band interpolation and Boltzmann transport (36 atoms, 11 bands, 365 irreducible k-points): 4 s on 4 vCPUs (Intel Xeon).", "Together these used 2.2 vCPU-hours."]}}